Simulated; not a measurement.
{"formula": "MgNiIr4Ga2", "space_group": "P4/mmm", "property": "optical response and colour of a metal", "method": {"name": "r²SCAN", "program": "dft", "known_error": "In our tests on 21 metals, its reflectance near 633 nm missed the measured one by 4 percentage points in the median, but by 19 to 28 in copper, TiN and AuAl₂, and in an earlier test by 38 in VN."}, "notes": ["The spectrum is that of independent particles, without local fields or spin–orbit coupling. The free electrons' damping isn't calculated, but taken as 0.1 eV. The transitions between bands are smeared by 0.1 eV, and their lifetimes, which would smooth peaks and dips, are left out.", "A reflectance is a flat surface's at normal incidence, and the colour is that of its mirror reflection in daylight. They and ε are means over polarisations. The film is free-standing and has that mean ε, and the sunlight is AM1.5G. The sphere is far smaller than the wavelength, and a value for a range is a mean over photon energy.", "These are the figures of the magnetic order that is given, and can change much with that order. The plasma energy and colour can be far off if the moments are false.", "The lowest plasmon is taken as the first energy at which ε₁ rises through zero with an ε₂ under 2, or under 5 if that zero is sharp. The strongest peak of energy loss can lie far higher. Over 8 eV ε₁ often grazes zero, so the plasmon can be many eV wide, and another zero could have counted. Its energy hasn't been tested against measurement.", "The remaining notes are on the crystal's structure and ground state.", "r²SCAN can give a metal moments that are too large, or that the real one lacks, and can choose the wrong order."], "structure": {"cell": {"a": 4.252, "c": 6.024}, "sites": [["Mg", "1a", 0, 0, 0], ["Ni", "1d", 0.5, 0.5, 0.5], ["Ir", "4i", 0, 0.5, 0.2597], ["Ga", "1b", 0, 0, 0.5], ["Ga", "1c", 0.5, 0.5, 0]], "relaxed_in": "r²SCAN", "starting_structure": "a calculated one from the Open Quantum Materials Database"}, "values": {"unscreened_plasma_energy_of_free_electrons_eV": 4.73, "least_unscreened_plasma_energy_over_polarisations_eV": 4.41, "polarisation_of_plasmon_and_onset": "none, as they are those of the mean ε", "lowest_plasmon_eV": 20.37, "interband_onset_eV": null, "reflectance_percent": {"450 nm": 54, "550 nm": 54, "633 nm": 53, "650 nm": 54}, "permittivity_at_633_nm": {"ε1": 3.9, "ε2": 23}, "interband_ε2": {"0.5 eV": 19, "0.75 eV": 22, "1 eV": 28, "1.25 eV": 33, "1.5 eV": 26, "2 eV": 23, "3 eV": 16, "5 eV": 7.0}, "colour_CIELAB": {"L*": 78, "a*": 0, "b*": 0, "C*": 0}, "sunlight_absorbed_by_an_opaque_piece_percent": 44, "daylight_through_a_10_nm_film_percent": 20, "width_of_hyperbolic_range_eV": 0.0, "absorption_of_a_small_sphere_in_water_um2_per_um3": {"400 to 700 nm": 13, "700 to 1350 nm": 4.7}, "mean_interband_ε2_from_800_to_2500_nm": 26}, "ground_state": {"method": "r²SCAN", "program": "dft", "energy_above_hull_meV_per_atom": 27, "magnetic_order": "ferromagnetic"}, "notes_on_the_results": {"notes": ["The free electrons' plasma energy is 4.73 eV (4.9 across c and 4.4 along c). The mean ε₁ first rises through zero at 0.80 eV, but with an ε₂ of 27 that is too damped to count as a plasmon. The lowest zero that is sharp, or has little loss, is the plasmon at 20.37 eV.", "Up to 8 eV, the mean ε₂ of the transitions between bands has local peaks of 33 at 1.2 eV and 7.8 at 6.5 eV. It is already over 1 at 0.3 eV, the lowest energy that is looked at, so no onset is given. A clear window, in which it stays under 1 just above the plasmon, is looked for only where the plasmon lies under 5 eV.", "The absorption of a small sphere of it in water has no strong, clear peak between 0.5 and 5 eV, but rises to 66 μm² per μm³ by 5 eV. The sphere's plasmon needs ε₁ near −3.5 and a small ε₂.", "From 6.77 eV to 7.20 eV, ε₁ is negative for one polarisation and positive for another, and that is the widest of several such stretches. But to count as hyperbolic it has to be larger in size than ε₂ in both, and no such range is 0.05 eV wide. Within that stretch it comes nearest at 7.00 eV, where ε is −0.17 + 6.7i across c and 0.13 + 6.4i along c."]}, "run_times": {"this_property": ["r²SCAN single point with independent-particle optics (8 atoms, 768 k-points, 384-point k-mesh for the optics, 123 bands, k·p interpolation between the k-points, spin-polarised): 2.1 min on 4 vCPUs (AMD EPYC)."]}}